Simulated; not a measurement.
{"material": "amorphous SiO₂/largely crystalline HfO₂ with an oxide layer of 50% Sc and 50% V", "family": "dipole layers between amorphous silica and largely crystalline hafnia", "design": {"dopant": "Sc", "codopant": "V", "share": 50}, "added_cations_1e14_per_cm2": {"Sc": 3.63, "V": 3.63}, "method": "Learned potentials made this structure. NEP89 quenched the two films, and PET-MAD relaxed them, and then, with every mass set to 25 u, melted the middle of the stack at 5000 K, held it at 3200 K for 4.5 ps, cooled it to 1400 K in 9 ps and then to 100 K, and relaxed it. r²SCAN at 500 eV (PAW, Γ point, dipole correction) then relaxed it for up to 12 steps, towards 0.12 eV/Å. Atoms tagged 0 stayed where the potentials put them, and those tagged 2 moved as one body. The undoped stacks' and crystalline oxides' values were calculated beforehand in the DFT code, with the same PAW files. A threshold shift is the vacuum step of a blank, which is the same stack with a layer of HfO₂, less this stack's.", "check_against_measurements": "This method missed its check: for six elements, differences between mean shifts were 0.32 V off, where 0.25 was allowed and predicting no change gives 0.44. That supports a large change's direction, and not its size. The other quantities are unchecked. Measured with Sc alone, in other stacks: −0.05 V for a whole film of its oxide, with fixed charge taken out (Adachi et al., ECS Transactions 11(4), 157, 2007). No measured shift was compared for V.", "limits": "There is no silicon channel, gate metal or fixed charge, and the layer was put at the interface by hand. The potentials have no explicit long-range electrostatics. PET-MAD's energies favour large dipoles more than r²SCAN's do, so it probably exaggerates differences between layers. The slab's free faces can set its gap. The melt's height is fixed by an assumed volume for each oxide, which the added thickness mostly repeats.", "note": "This is one small glass. Its step scatters from glass to glass by 0.6 to 1.2 V, depending on the layer, so only the mean of many is a prediction. A state's shares are as the DFT code divides it among the atoms, and another division would give other shares.", "zero_of_the_shifts": "The blank only adds HfO₂ to HfO₂, which should shift nothing, yet its vacuum step lies 0.26 ± 0.05 V from that of the stack with no layer, for an unknown cause. So the zero of these shifts is unsure by about that much, and those from the blank were mostly more negative than the measured ones. This layer's mean shift is negative from the blank and positive from the stack with no layer, so the calculation doesn't show which way it moves a threshold.", "threshold_shift_of_all_cells_V": {"mean": -0.174, "standard_error": 0.071, "cells": 126, "mean_from_the_stack_with_no_layer": 0.092}, "r2SCAN": {"vacuum_step_hafnia_less_silica_eV": -2.716, "slab_gap_eV": 2.026, "highest_filled_state_shares": {"O": 0.96, "Si": 0.03, "Hf": 0.0, "V": 0.0, "Sc": 0.01}, "lowest_empty_state_shares": {"O": 0.26, "Si": 0.0, "Hf": 0.04, "V": 0.7, "Sc": 0.0}, "threshold_shift_V": 1.328, "largest_force_left_eV_per_angstrom": 0.199, "dopants": {"Sc": {"effective_coordination_number": 5.22, "oxygen_bond_angstrom": 2.078, "share_of_its_oxygens_on_Si": 0.14, "share_of_its_oxygens_on_Hf": 0.86}, "V": {"effective_coordination_number": 3.93, "oxygen_bond_angstrom": 1.738, "share_of_its_oxygens_on_Si": 0.0, "share_of_its_oxygens_on_Hf": 0.82}}, "Si_O_Si_bridges": 46, "oxygens_on_one_Si": 4, "O_O_bonds": 0}, "structure_from_the_learned_potentials": {"cell_angstrom": [10.5, 10.5, 29.0], "elements": "O O O Si O O Si Si O O O O O O Si O O Si Si O O O Si O O Si Si Si Si O O O Si Si O O O O O O O O O Si O Si O O O O O O Si Si Si O Si O Si O Si O O Si O Si Si O O O O O O O Hf O O O Hf O O O Hf O O O O Hf Hf Hf O Hf Hf Hf O Hf Hf O Hf O Hf Hf O O O Hf Hf O O O O O Hf O O O Hf O O O Hf Hf O Hf O Hf Hf O O O O O O O O O Hf O O O O O O O O O O O V O V O O O Sc Sc O O V O Sc V O O O O O Sc", "tags": "001010111011001110000110000011110101011110001100110011000111111100001100212122211211121222112121112111212212211112122212222121111112221122221212111111111111111111111111", "positions_angstrom": [[1.993, 1.491, 8.683], [4.124, 2.274, 7.286], [1.838, 9.294, 12.088], [9.264, 4.665, 5.762], [10.338, 9.683, 14.73], [5.684, 2.677, 5.255], [4.844, 10.032, 9.329], [3.877, 4.141, 10.886], [8.233, 0.693, 10.271], [8.797, 4.752, 7.316], [8.675, 8.784, 9.766], [0.958, 5.714, 9.476], [2.145, 7.383, 7.746], [10.11, 0.345, 8.438], [6.479, 5.339, 10.284], [9.935, 8.392, 12.378], [3.593, 3.575, 9.419], [0.971, 0.713, 7.676], [4.201, 2.12, 5.68], [4.209, 0.537, 5.318], [8.827, 8.846, 5.771], [5.268, 5.891, 13.431], [8.716, 10.243, 9.046], [0.707, 1.694, 6.393], [6.186, 9.282, 5.751], [2.077, 8.446, 6.513], [9.853, 7.606, 6.081], [4.667, 9.713, 6.139], [4.985, 1.446, 11.496], [7.134, 8.22, 11.964], [7.515, 4.688, 11.37], [6.54, 4.484, 8.906], [0.854, 7.152, 8.711], [8.849, 3.77, 11.125], [7.365, 2.613, 7.385], [4.931, 5.376, 10.764], [4.688, 10.034, 7.727], [3.597, 9.395, 10.16], [1.249, 6.671, 11.926], [0.761, 8.243, 9.925], [4.318, 8.557, 12.657], [10.065, 7.369, 7.708], [2.804, 2.816, 5.107], [7.881, 3.848, 8.303], [5.036, 1.053, 9.904], [8.017, 1.011, 11.859], [1.689, 9.894, 7.118], [1.978, 3.761, 7.384], [10.242, 4.508, 11.484], [7.043, 6.756, 9.821], [3.549, 8.567, 5.838], [7.71, 10.076, 7.775], [3.405, 9.544, 11.79], [1.078, 5.32, 11.069], [2.926, 2.761, 8.253], [8.186, 3.61, 5.088], [1.425, 3.113, 5.999], [6.117, 9.165, 9.732], [9.261, 9.14, 13.644], [8.588, 10.472, 12.951], [7.264, 8.245, 10.377], [8.744, 2.453, 12.054], [6.427, 1.14, 12.151], [0.799, 8.179, 11.562], [9.304, 6.249, 5.345], [7.235, 2.443, 5.763], [7.643, 9.903, 6.164], [7.726, 0.898, 5.472], [8.842, 3.406, 9.534], [2.416, 4.495, 11.459], [0.268, 4.088, 5.428], [0.856, 7.983, 5.53], [8.216, 4.908, 23.859], [9.405, 8.248, 20.317], [1.672, 3.155, 23.483], [5.922, 1.405, 16.94], [8.214, 1.408, 23.855], [0.201, 10.156, 22.098], [9.587, 8.405, 22.384], [4.078, 1.402, 20.263], [9.438, 7.01, 18.055], [0.199, 3.157, 22.096], [3.371, 7.9, 16.205], [1.31, 8.174, 17.129], [9.276, 4.934, 20.131], [2.924, 10.163, 21.9], [4.064, 8.503, 20.295], [1.673, 10.156, 23.485], [1.673, 6.654, 23.479], [6.924, 6.656, 23.487], [7.834, 2.683, 15.419], [0.164, 1.549, 18.624], [4.339, 8.408, 22.381], [2.744, 10.314, 19.723], [2.967, 8.408, 23.851], [8.325, 9.864, 19.783], [2.786, 6.862, 19.819], [6.879, 8.493, 20.178], [6.92, 3.155, 23.484], [1.392, 3.286, 18.37], [7.924, 3.384, 19.745], [5.352, 5.306, 18.374], [0.524, 1.407, 23.911], [6.412, 5.16, 15.448], [2.967, 4.905, 23.849], [9.587, 1.406, 22.384], [7.864, 0.929, 16.403], [5.776, 8.41, 23.912], [5.449, 3.155, 22.093], [2.865, 9.579, 15.476], [4.461, 10.286, 18.384], [4.24, 4.917, 16.74], [1.211, 0.082, 15.92], [2.925, 6.658, 21.895], [1.575, 8.572, 19.769], [5.451, 6.658, 22.097], [4.334, 1.405, 22.384], [0.526, 4.909, 23.909], [4.014, 2.753, 18.124], [8.175, 10.156, 21.9], [6.922, 10.156, 23.483], [9.585, 4.906, 22.384], [8.217, 8.406, 23.857], [2.62, 3.514, 16.434], [0.526, 8.403, 23.91], [10.445, 4.925, 17.884], [7.347, 8.238, 16.224], [3.974, 7.184, 18.141], [1.498, 1.37, 20.194], [1.846, 1.91, 15.625], [6.652, 4.966, 19.983], [8.173, 6.656, 21.901], [0.201, 6.655, 22.09], [5.775, 4.906, 23.908], [5.458, 7.988, 15.727], [9.844, 0.946, 16.804], [4.338, 4.906, 22.379], [5.773, 1.405, 23.91], [2.92, 3.152, 21.896], [2.966, 1.408, 23.859], [3.862, 5.026, 19.927], [8.171, 3.16, 21.899], [1.13, 6.187, 19.009], [5.453, 10.157, 22.091], [8.281, 8.007, 14.452], [7.42, 9.654, 17.859], [6.603, 1.667, 19.416], [8.945, 5.11, 16.404], [7.553, 4.193, 16.186], [3.657, 3.866, 14.543], [0.263, 8.132, 18.485], [6.81, 3.907, 17.778], [3.812, 0.573, 12.187], [1.221, 4.856, 16.392], [5.9, 7.83, 13.377], [2.805, 2.97, 19.856], [3.214, 6.503, 14.897], [10.033, 9.717, 18.542], [5.18, 1.442, 18.429], [1.776, 0.341, 17.929], [8.02, 6.665, 19.836], [4.494, 5.283, 14.799], [6.61, 6.903, 18.048], [9.323, 3.158, 18.266], [7.244, 10.025, 15.331], [4.636, 2.999, 11.728], [9.195, 1.32, 20.125], [5.518, 8.566, 18.828]]}, "structure_after_r2SCAN": {"cell_angstrom": [10.5, 10.5, 29.0], "elements": "O O O Si O O Si Si O O O O O O Si O O Si Si O O O Si O O Si Si Si Si O O O Si Si O O O O O O O O O Si O Si O O O O O O Si Si Si O Si O Si O Si O O Si O Si Si O O O O O O O Hf O O O Hf O O O Hf O O O O Hf Hf Hf O Hf Hf Hf O Hf Hf O Hf O Hf Hf O O O Hf Hf O O O O O Hf O O O Hf O O O Hf Hf O Hf O Hf Hf O O O O O O O O O Hf O O O O O O O O O O O V O V O O O Sc Sc O O V O Sc V O O O O O Sc", "tags": "001010111011001110000110000011110101011110001100110011000111111100001100212122211211121222112121112111212212211112122212222121111112221122221212111111111111111111111111", "positions_angstrom": [[1.993, 1.491, 8.683], [4.124, 2.274, 7.286], [1.964, 9.211, 12.147], [9.264, 4.665, 5.762], [10.128, 10.297, 14.644], [5.684, 2.677, 5.255], [4.833, 10.12, 9.321], [3.856, 4.296, 10.808], [8.143, 0.926, 10.102], [8.797, 4.752, 7.316], [8.682, 8.926, 9.829], [0.915, 5.73, 9.495], [2.145, 7.383, 7.746], [10.11, 0.345, 8.438], [6.44, 5.522, 10.092], [10.013, 8.608, 12.511], [3.556, 3.649, 9.388], [0.971, 0.713, 7.676], [4.201, 2.12, 5.68], [4.209, 0.537, 5.318], [8.827, 8.846, 5.771], [4.803, 6.255, 13.09], [8.691, 10.343, 9.027], [0.707, 1.694, 6.393], [6.186, 9.282, 5.751], [2.077, 8.446, 6.513], [9.853, 7.606, 6.081], [4.667, 9.713, 6.139], [4.847, 1.603, 11.399], [7.213, 7.917, 11.813], [7.522, 4.996, 11.213], [6.524, 4.508, 8.843], [0.854, 7.152, 8.711], [8.773, 3.948, 11.095], [7.365, 2.613, 7.385], [4.901, 5.525, 10.601], [4.688, 10.034, 7.727], [3.641, 9.417, 10.181], [1.098, 6.692, 12.007], [0.764, 8.239, 9.963], [4.586, 8.971, 12.731], [10.065, 7.369, 7.708], [2.804, 2.816, 5.107], [7.881, 3.848, 8.303], [4.898, 1.18, 9.817], [7.849, 1.217, 11.668], [1.689, 9.894, 7.118], [1.978, 3.761, 7.384], [10.208, 4.541, 11.523], [6.908, 6.93, 9.472], [3.549, 8.567, 5.838], [7.71, 10.076, 7.775], [3.469, 9.664, 11.796], [1.025, 5.374, 11.089], [2.926, 2.761, 8.253], [8.186, 3.61, 5.088], [1.425, 3.113, 5.999], [6.157, 9.397, 9.868], [9.201, 9.528, 13.56], [8.478, 10.613, 12.623], [7.25, 8.295, 10.26], [8.49, 2.665, 12.031], [6.28, 1.232, 12.029], [0.804, 8.227, 11.606], [9.304, 6.249, 5.345], [7.235, 2.443, 5.763], [7.643, 9.903, 6.164], [7.726, 0.898, 5.472], [8.842, 3.486, 9.542], [2.412, 4.626, 11.428], [0.268, 4.088, 5.428], [0.856, 7.983, 5.53], [7.824, 5.924, 23.616], [9.013, 9.249, 20.077], [1.28, 4.171, 23.24], [5.482, 2.333, 16.609], [7.822, 2.424, 23.612], [-0.192, 11.172, 21.855], [9.195, 9.421, 22.142], [3.712, 2.41, 20.03], [8.967, 8.144, 17.714], [-0.194, 4.173, 21.853], [3.268, 8.911, 15.886], [0.913, 9.251, 16.93], [8.88, 5.961, 19.872], [2.531, 11.179, 21.657], [3.692, 9.483, 20.037], [1.281, 11.172, 23.243], [1.281, 7.67, 23.236], [6.531, 7.672, 23.244], [7.393, 3.728, 15.175], [-0.218, 2.558, 18.392], [3.947, 9.424, 22.139], [2.374, 11.32, 19.494], [2.575, 9.424, 23.609], [7.944, 10.886, 19.558], [2.385, 7.881, 19.562], [6.487, 9.523, 19.943], [6.527, 4.171, 23.241], [0.971, 4.314, 18.192], [7.541, 4.372, 19.5], [4.952, 6.314, 18.136], [0.132, 2.423, 23.669], [6.095, 6.362, 15.097], [2.575, 5.921, 23.607], [9.194, 2.422, 22.141], [7.512, 1.941, 16.178], [5.384, 9.426, 23.669], [5.057, 4.171, 21.851], [2.594, 10.584, 15.299], [4.073, 11.274, 18.144], [3.929, 5.769, 16.488], [0.877, 0.938, 15.759], [2.533, 7.674, 21.653], [1.202, 9.586, 19.554], [5.059, 7.674, 21.854], [3.942, 2.421, 22.141], [0.134, 5.925, 23.666], [3.556, 3.66, 17.849], [7.782, 11.172, 21.658], [6.53, 11.172, 23.241], [9.193, 5.922, 22.142], [7.825, 9.422, 23.614], [2.179, 4.424, 16.229], [0.134, 9.419, 23.667], [10.058, 5.936, 17.65], [7.213, 9.19, 16.156], [3.588, 8.135, 17.873], [1.112, 2.374, 19.971], [1.371, 2.823, 15.493], [6.242, 5.923, 19.732], [7.781, 7.672, 21.658], [-0.191, 7.671, 21.847], [5.382, 5.922, 23.666], [5.267, 9.096, 15.799], [9.458, 1.945, 16.58], [3.946, 5.922, 22.137], [5.381, 2.421, 23.667], [2.528, 4.168, 21.654], [2.573, 2.424, 23.617], [3.447, 6.026, 19.672], [7.779, 4.176, 21.657], [0.664, 7.282, 18.769], [5.061, 11.173, 21.848], [8.046, 8.6, 14.401], [7.048, 10.726, 17.678], [6.215, 2.72, 19.088], [8.591, 6.083, 16.158], [7.162, 5.262, 15.889], [3.054, 4.7, 14.366], [-0.116, 9.166, 18.249], [6.421, 4.956, 17.451], [3.629, 0.774, 12.064], [0.847, 5.856, 16.203], [6.083, 7.918, 13.304], [2.417, 3.962, 19.627], [3.028, 7.462, 14.642], [9.674, 10.768, 18.358], [4.788, 2.421, 18.112], [1.41, 1.326, 17.738], [7.617, 7.677, 19.597], [4.042, 6.038, 14.54], [6.266, 7.873, 17.905], [8.923, 4.16, 18.026], [7.318, 10.911, 15.137], [4.611, 3.169, 11.678], [8.799, 2.354, 19.898], [5.161, 9.57, 18.551]]}, "run_times": ["melt and quench of 2 cells with the learned potential PET-MAD, 64 runs (168 atoms): 1,994 to 5,073 s each on 4 vCPUs (AMD EPYC, Intel Xeon).", "r²SCAN relaxation, 128 runs (168 atoms): 128 to 999 s each on 16 vCPUs (AMD EPYC, Intel Xeon).", "HSE06 single point, 4 runs (168 atoms): 721 to 1,553 s each on 16 vCPUs (AMD EPYC, Intel Xeon)."]}